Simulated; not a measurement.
{"material": "amorphous SiO₂/largely crystalline HfO₂ with an oxide layer of 75% Sc and 25% Ga", "family": "dipole layers between amorphous silica and largely crystalline hafnia", "design": {"dopant": "Ga", "codopant": "Sc", "share": 75}, "added_cations_1e14_per_cm2": {"Ga": 1.81, "Sc": 5.44}, "method": "Learned potentials made this structure. NEP89 quenched the two films, and PET-MAD relaxed them, and then, with every mass set to 25 u, melted the middle of the stack at 5000 K, held it at 3200 K for 4.5 ps, cooled it to 1400 K in 9 ps and then to 100 K, and relaxed it. r²SCAN at 500 eV (PAW, Γ point, dipole correction) then relaxed it for up to 12 steps, towards 0.12 eV/Å. Atoms tagged 0 stayed where the potentials put them, and those tagged 2 moved as one body. The undoped stacks' and crystalline oxides' values were calculated beforehand in the DFT code, with the same PAW files. A threshold shift is the vacuum step of a blank, which is the same stack with a layer of HfO₂, less this stack's.", "check_against_measurements": "This method missed its check: for six elements, differences between mean shifts were 0.32 V off, where 0.25 was allowed and predicting no change gives 0.44. That supports a large change's direction, and not its size. The other quantities are unchecked. No measured shift was compared for Ga. Measured with Sc alone, in other stacks: −0.05 V for a whole film of its oxide, with fixed charge taken out (Adachi et al., ECS Transactions 11(4), 157, 2007).", "limits": "There is no silicon channel, gate metal or fixed charge, and the layer was put at the interface by hand. The potentials have no explicit long-range electrostatics. PET-MAD's energies favour large dipoles more than r²SCAN's do, so it probably exaggerates differences between layers. The slab's free faces can set its gap. The melt's height is fixed by an assumed volume for each oxide, which the added thickness mostly repeats.", "note": "This is one small glass. Its step scatters from glass to glass by 0.6 to 1.2 V, depending on the layer, so only the mean of many is a prediction. A state's shares are as the DFT code divides it among the atoms, and another division would give other shares.", "zero_of_the_shifts": "The blank only adds HfO₂ to HfO₂, which should shift nothing, yet its vacuum step lies 0.26 ± 0.05 V from that of the stack with no layer, for an unknown cause. So the zero of these shifts is unsure by about that much, and those from the blank were mostly more negative than the measured ones. This layer's mean shift is negative from the blank and positive from the stack with no layer, so the calculation doesn't show which way it moves a threshold.", "threshold_shift_of_all_cells_V": {"mean": -0.206, "standard_error": 0.065, "cells": 125, "mean_from_the_stack_with_no_layer": 0.062}, "r2SCAN": {"vacuum_step_hafnia_less_silica_eV": 0.471, "slab_gap_eV": 3.289, "highest_filled_state_shares": {"Si": 0.0, "O": 0.96, "Hf": 0.04, "Ga": 0.0, "Sc": 0.0}, "lowest_empty_state_shares": {"Si": 0.06, "O": 0.51, "Hf": 0.22, "Ga": 0.05, "Sc": 0.16}, "threshold_shift_V": -1.944, "largest_force_left_eV_per_angstrom": 0.103, "dopants": {"Ga": {"effective_coordination_number": 4.21, "oxygen_bond_angstrom": 1.851, "share_of_its_oxygens_on_Si": 0.89, "share_of_its_oxygens_on_Hf": 0.22}, "Sc": {"effective_coordination_number": 4.38, "oxygen_bond_angstrom": 2.031, "share_of_its_oxygens_on_Si": 0.28, "share_of_its_oxygens_on_Hf": 0.68}}, "Si_O_Si_bridges": 41, "oxygens_on_one_Si": 14, "O_O_bonds": 0}, "structure_from_the_learned_potentials": {"cell_angstrom": [10.5, 10.5, 29.0], "elements": "Si Si O O O O O Si O O Si O O O Si O O O Si O O Si Si O O O O Si O O O O Si O Si O Si O Si O O O O O Si O Si Si Si O O Si Si O O O O O O Si O O O O O Si O Si Si O Si O O O O Hf O Hf Hf Hf O O O O O O Hf Hf Hf O O O Hf Hf Hf O O O O O Hf O O O O Hf Hf O O Hf O Hf O O O Hf Hf O O O Hf Hf O O Hf O Hf Hf O Hf O Hf O O O O O O O O O O O O O O O Ga Sc Ga O Sc O O Sc Sc O O O Sc O O O Sc", "tags": "00011101010000001100100100011011000111101101111110000000010110110001011022212212211211211212211211212222111122221212121212111122212211111111222211111111111111111111", "positions_angstrom": [[7.484, 8.54, 6.4], [7.099, 0.85, 6.389], [1.597, 6.34, 6.058], [5.314, 0.862, 12.257], [5.026, 4.588, 12.215], [0.438, 9.768, 11.927], [4.735, 9.194, 9.067], [3.222, 8.048, 11.685], [6.748, 2.186, 5.523], [7.828, 1.686, 14.614], [2.865, 2.581, 6.526], [6.34, 3.605, 7.633], [8.898, 7.745, 6.447], [1.711, 3.65, 6.089], [1.023, 4.974, 6.7], [5.766, 0.5, 7.289], [10.303, 6.058, 12.761], [7.79, 5.934, 11.817], [5.43, 6.338, 6.164], [4.28, 2.982, 5.885], [6.945, 2.558, 11.128], [6.027, 9.98, 8.539], [9.657, 0.68, 8.219], [2.728, 0.372, 16.798], [5.428, 6.012, 7.779], [2.886, 7.628, 8.015], [1.308, 4.886, 8.302], [7.058, 3.147, 14.744], [1.335, 6.168, 10.636], [9.919, 5.189, 6.508], [6.421, 0.4, 9.824], [7.63, 3.682, 13.319], [6.574, 5.019, 8.416], [10.076, 2.051, 9.014], [5.82, 3.424, 6.092], [1.699, 2.857, 10.356], [5.732, 1.488, 10.821], [7.638, 4.134, 15.856], [1.33, 5.981, 12.267], [6.456, 7.503, 5.734], [4.368, 2.161, 10.277], [10.002, 4.504, 9.98], [7.07, 8.876, 7.949], [2.118, 7.374, 12.643], [4.629, 5.364, 10.816], [6.114, 5.05, 10.008], [8.927, 6.868, 12.404], [4.871, 10.116, 13.22], [9.579, 9.582, 11.119], [3.097, 2.569, 8.125], [2.08, 8.963, 5.929], [1.762, 10.338, 6.759], [2.645, 7.499, 6.41], [8.332, 1.097, 7.409], [2.472, 10.2, 8.203], [7.482, 9.965, 5.589], [10.321, 6.966, 8.459], [2.564, 8.716, 10.389], [4.007, 6.961, 5.721], [0.449, 5.712, 9.39], [3.491, 9.368, 12.662], [2.395, 1.121, 6.005], [9.486, 10.134, 9.545], [3.569, 4.598, 9.902], [0.201, 0.15, 7.089], [9.241, 6.435, 7.337], [7.943, 5.784, 8.029], [0.065, 2.96, 10.251], [3.154, 8.936, 8.937], [0.705, 0.574, 14.558], [3.14, 3.035, 9.657], [5.884, 4.93, 5.436], [5.69, 4.22, 21.547], [5.693, 7.721, 21.54], [8.218, 0.727, 21.741], [2.466, 7.593, 19.187], [8.215, 7.725, 21.738], [4.434, 0.72, 23.124], [6.413, 0.771, 19.154], [9.684, 4.223, 23.136], [2.964, 7.717, 21.731], [0.593, 3.931, 18.149], [4.726, 4.693, 18.434], [0.443, 0.733, 21.543], [0.588, 0.765, 18.275], [6.408, 7.141, 17.11], [4.435, 4.218, 23.13], [10.022, 9.476, 18.47], [0.977, 6.667, 16.27], [5.724, 2.472, 23.504], [6.884, 2.471, 19.95], [0.44, 4.22, 21.553], [9.684, 7.724, 23.125], [4.37, 1.463, 16.214], [8.126, 7.951, 16.39], [3.284, 2.466, 23.559], [0.798, 7.934, 18.032], [4.52, 0.47, 18.801], [0.476, 9.475, 23.487], [8.518, 7.653, 13.801], [1.852, 9.471, 22.02], [0.442, 7.719, 21.543], [2.968, 0.723, 21.734], [3.285, 9.468, 23.545], [0.614, 4.803, 15.615], [9.888, 2.388, 18.828], [2.522, 4.157, 18.762], [9.425, 6.447, 16.566], [8.534, 5.978, 23.558], [9.687, 0.724, 23.128], [5.695, 0.73, 21.545], [1.848, 2.47, 22.033], [8.516, 3.838, 18.465], [5.723, 9.471, 23.492], [6.322, 1.236, 17.085], [7.1, 5.973, 22.03], [2.609, 0.81, 18.871], [8.215, 4.224, 21.75], [2.564, 6.12, 17.483], [3.285, 5.973, 23.556], [6.375, 7.718, 19.197], [7.102, 9.475, 22.028], [1.958, 2.499, 19.877], [2.92, 2.55, 15.024], [3.715, 4.094, 14.04], [5.442, 2.991, 14.833], [4.433, 7.718, 23.12], [1.848, 5.968, 22.032], [8.537, 9.474, 23.556], [9.456, 4.366, 16.657], [0.474, 5.975, 23.504], [7.1, 2.474, 22.035], [1.212, 8.039, 14.993], [2.012, 9.508, 19.789], [6.792, 9.498, 19.938], [8.294, 8.299, 18.381], [4.296, 6.914, 11.171], [7.063, 6.037, 19.893], [8.559, 0.701, 18.566], [4.061, 5.518, 15.232], [8.536, 2.473, 23.564], [5.724, 5.972, 23.496], [0.476, 2.47, 23.507], [2.964, 4.219, 21.747], [7.444, 9.566, 15.333], [2.102, 5.838, 19.956], [9.936, 2.481, 11.641], [6.91, 4.381, 11.806], [1.274, 1.629, 15.985], [7.615, 9.235, 13.524], [3.224, 2.634, 17.648], [6.507, 4.266, 19.305], [9.753, 2.263, 16.676], [4.585, 0.168, 14.688], [8.227, 0.717, 16.364], [1.36, 9.504, 13.672], [9.149, 8.002, 11.224], [2.23, 4.781, 12.828], [8.411, 10.32, 12.158], [4.578, 6.117, 17.051], [4.396, 7.657, 18.675], [9.572, 9.549, 16.608], [5.931, 8.943, 13.006], [8.418, 1.854, 12.563]]}, "structure_after_r2SCAN": {"cell_angstrom": [10.5, 10.5, 29.0], "elements": "Si Si O O O O O Si O O Si O O O Si O O O Si O O Si Si O O O O Si O O O O Si O Si O Si O Si O O O O O Si O Si Si Si O O Si Si O O O O O O Si O O O O O Si O Si Si O Si O O O O Hf O Hf Hf Hf O O O O O O Hf Hf Hf O O O Hf Hf Hf O O O O O Hf O O O O Hf Hf O O Hf O Hf O O O Hf Hf O O O Hf Hf O O Hf O Hf Hf O Hf O Hf O O O O O O O O O O O O O O O Ga Sc Ga O Sc O O Sc Sc O O O Sc O O O Sc", "tags": "00011101010000001100100100011011000111101101111110000000010110110001011022212212211211211212211211212222111122221212121212111122212211111111222211111111111111111111", "positions_angstrom": [[7.484, 8.54, 6.4], [7.099, 0.85, 6.389], [1.597, 6.34, 6.058], [5.472, 0.849, 12.236], [5.128, 4.59, 12.192], [0.54, 9.854, 11.768], [4.735, 9.194, 9.067], [3.33, 8.045, 11.674], [6.748, 2.186, 5.523], [8.066, 1.816, 14.53], [2.865, 2.581, 6.526], [6.34, 3.605, 7.633], [8.898, 7.745, 6.447], [1.711, 3.65, 6.089], [1.023, 4.974, 6.7], [5.766, 0.5, 7.289], [10.398, 6.016, 12.679], [7.864, 6.004, 11.737], [5.43, 6.338, 6.164], [4.28, 2.982, 5.885], [6.991, 2.602, 11.065], [6.027, 9.98, 8.539], [9.657, 0.68, 8.219], [3.022, 0.505, 16.725], [5.428, 6.012, 7.779], [2.886, 7.628, 8.015], [1.308, 4.886, 8.302], [7.283, 3.264, 14.703], [1.406, 6.176, 10.591], [9.919, 5.189, 6.508], [6.455, 0.409, 9.794], [7.778, 3.76, 13.232], [6.574, 5.019, 8.416], [10.076, 2.051, 9.014], [5.82, 3.424, 6.092], [1.733, 2.85, 10.335], [5.797, 1.51, 10.799], [7.922, 4.252, 15.784], [1.44, 5.971, 12.225], [6.456, 7.503, 5.734], [4.39, 2.13, 10.286], [10.03, 4.505, 9.975], [7.07, 8.876, 7.949], [2.214, 7.372, 12.611], [4.677, 5.352, 10.815], [6.152, 5.059, 9.994], [9.048, 6.875, 12.34], [5.036, 10.113, 13.22], [9.652, 9.593, 11.051], [3.097, 2.569, 8.125], [2.08, 8.963, 5.929], [1.762, 10.338, 6.759], [2.645, 7.499, 6.41], [8.332, 1.097, 7.409], [2.472, 10.2, 8.203], [7.482, 9.965, 5.589], [10.321, 6.966, 8.459], [2.616, 8.708, 10.402], [4.007, 6.961, 5.721], [0.465, 5.721, 9.392], [3.657, 9.367, 12.625], [2.395, 1.121, 6.005], [9.483, 10.109, 9.479], [3.63, 4.579, 9.89], [0.201, 0.15, 7.089], [9.241, 6.435, 7.337], [7.943, 5.784, 8.029], [0.104, 2.962, 10.239], [3.154, 8.936, 8.937], [0.946, 0.712, 14.347], [3.178, 3.022, 9.659], [5.884, 4.93, 5.436], [5.893, 4.464, 21.289], [5.896, 7.965, 21.282], [8.421, 0.971, 21.483], [2.801, 7.82, 18.994], [8.418, 7.969, 21.48], [4.637, 0.965, 22.866], [6.792, 1.019, 18.928], [9.886, 4.467, 22.878], [3.167, 7.962, 21.473], [1.048, 4.158, 17.802], [5.128, 4.968, 18.093], [0.646, 0.978, 21.285], [0.991, 0.993, 18.072], [6.792, 7.365, 16.93], [4.638, 4.463, 22.872], [10.414, 9.705, 18.39], [1.286, 6.838, 16.129], [5.927, 2.717, 23.246], [7.068, 2.769, 19.68], [0.642, 4.465, 21.295], [9.887, 7.968, 22.867], [4.704, 1.548, 16.216], [8.555, 8.149, 16.306], [3.487, 2.711, 23.301], [1.132, 8.122, 17.864], [4.902, 0.608, 18.421], [0.678, 9.72, 23.229], [8.691, 7.67, 13.733], [2.055, 9.716, 21.762], [0.645, 7.964, 21.284], [3.171, 0.968, 21.476], [3.488, 9.713, 23.287], [0.949, 5.041, 15.326], [10.457, 2.652, 18.723], [2.938, 4.445, 18.517], [9.762, 6.571, 16.476], [8.737, 6.223, 23.3], [9.89, 0.969, 22.869], [5.898, 0.975, 21.287], [2.051, 2.715, 21.775], [9.026, 4.052, 18.309], [5.926, 9.716, 23.234], [6.753, 1.468, 16.91], [7.303, 6.217, 21.771], [2.981, 1.036, 18.763], [8.418, 4.468, 21.492], [2.921, 6.308, 17.289], [3.488, 6.218, 23.297], [6.687, 7.947, 18.985], [7.305, 9.72, 21.77], [2.065, 2.758, 19.621], [3.171, 2.669, 15.071], [3.886, 4.183, 14.013], [5.669, 3.108, 14.798], [4.636, 7.962, 22.861], [2.05, 6.212, 21.774], [8.74, 9.718, 23.298], [9.852, 4.488, 16.421], [0.677, 6.22, 23.246], [7.303, 2.719, 21.777], [1.353, 8.241, 14.874], [2.239, 9.728, 19.57], [7.073, 9.733, 19.698], [8.692, 8.513, 18.273], [4.387, 6.914, 11.131], [7.336, 6.247, 19.644], [8.981, 0.958, 18.469], [4.31, 5.705, 15.03], [8.739, 2.718, 23.305], [5.926, 6.216, 23.238], [0.679, 2.715, 23.248], [3.167, 4.464, 21.489], [7.82, 9.727, 15.233], [2.409, 6.058, 19.719], [10.009, 2.486, 11.633], [7.01, 4.436, 11.759], [1.549, 1.648, 15.859], [7.777, 9.25, 13.48], [3.708, 2.779, 17.682], [7.013, 4.504, 18.835], [10.14, 2.429, 16.461], [4.799, 0.214, 14.669], [8.656, 0.909, 16.259], [1.502, 9.624, 13.498], [9.302, 8.0, 11.163], [2.398, 4.79, 12.722], [8.494, 10.322, 12.074], [4.93, 6.421, 16.795], [4.71, 7.91, 18.43], [9.962, 9.783, 16.52], [6.08, 8.92, 13.034], [8.467, 1.868, 12.508]]}, "run_times": ["melt and quench of 2 cells with the learned potential PET-MAD, 64 runs (164 atoms): 4,152 to 5,146 s each on 4 vCPUs (AMD EPYC).", "r²SCAN relaxation, 127 runs (164 atoms): 97 to 1,127 s each on 16 vCPUs (AMD EPYC, Intel Xeon).", "HSE06 single point, 4 runs (164 atoms): 407 to 981 s each on 16 vCPUs (AMD EPYC, Intel Xeon)."]}